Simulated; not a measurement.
{"formula": "NbN", "space_group": "Fm-3m", "property": "relaxed structure and ground state", "method": {"name": "BLYP", "program": "dft", "in_general": "The crystal is relaxed with density functional theory in a plane-wave PAW code, using BLYP, a GGA functional, with spin. DFT starts from a learned potential's guess (PET-MAD or PET-OMat) where that lies near the starting structure, and from the starting structure too where the guess goes far. A few collinear magnetic orders are tried wherever a moment survives, and the relaxation keeps the starting symmetry unless such an order lowers it. All this is at 0 K, for perfectly ordered crystals, without zero-point energy, spin–orbit coupling, a Hubbard U or long-range dispersion forces."}, "values": {"volume_Å3_per_atom": 11.23, "density_g_per_cm3": 7.9, "formation_energy_eV_per_atom": -0.849, "band_gap_eV": 0.0, "magnetic_order": "none"}, "structure": {"cell": {"a": 4.479}, "sites": [["Nb", "4a", 0, 0, 0], ["N", "4b", 0.5, 0.5, 0.5]], "relaxed_in": "BLYP", "starting_structure": "a measured one from the Crystallography Open Database", "before_relaxation": {"space_group": "Fm-3m", "cell": {"a": 4.382}, "sites": [["Nb", "4a", 0, 0, 0], ["N", "4b", 0.5, 0.5, 0.5]]}}, "measured": ["Measured at an unlisted temperature: a = 4.382 Å (Yen et al., Journal of Applied Physics 38, 2268, 1967; COD 1539407). The relaxed volume is 6.8% larger."], "notes_on_the_results": {"notes": ["Relaxed NbN: space group Fm-3m, 2 atoms in the primitive cell, 11.23 Å³ per atom, 7.90 g/cm³", "Neighbours: Nb has 6 N at 2.24 Å and 12 Nb at 3.17 Å [NbN₆ octahedron]. N has 6 Nb at 2.24 Å.", "Formation energy: −0.849 eV per atom, from bcc Nb (space group Im-3m) and N₂ molecules.", "Magnetism: no moments. No lower state came from starting with parallel spins.", "Band gap (BLYP): none, so it is a metal. The density of states at the Fermi level, averaged over about 0.1 eV, is 0.49 per eV per atom."]}, "run_times": {"this_calculation": ["BLYP single point, 4 runs (2 atoms): from 1 s (432 k-points, spin-polarised) to 2 s (13×13×13 k-mesh, spin-polarised, light settings) on 4 vCPUs (AMD EPYC), summing to 6 s.", "BLYP relaxation, 2 runs (2 atoms): 4 s (16×16×16 k-mesh, 5 steps) and 12 s (21×21×21 k-mesh, 4 steps) on 4 vCPUs (AMD EPYC).", "BLYP single point with band energies (2 atoms, 12×12×12 k-mesh, bands at 298 k-points): 3 s on 4 vCPUs (AMD EPYC).", "Together these used 1.7 vCPU-minutes."]}}